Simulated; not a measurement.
{"step": "SiBr2* → SiBr* + Br*", "covered_by": "Si*, 24 in the cell, or 17.6 a nm²", "face": "C54-TiSi₂(111)", "about": "Part of a network of reactions for the thermal atomic layer deposition of TiSi2 on itself. The slab was cut from the crystal at rev-vdW-DF2's lattice (a = 4.805, b = 8.267, c = 8.541 Å), and is 6.9 Å thick, with its lowest 42% of atoms held and Si outermost. In rev-vdW-DF2 it had the lowest surface energy of 26 endings of 9 low-index faces that aren't polar, each in its smallest cell, at chemical potentials midway between those of the film's equilibria with its two neighbouring solids. In rev-vdW-DF2's tests of this slab with Cl, CO and an adatom, a finer k-mesh than the energies' moved an energy of adsorption by up to 0.01 eV (1.1%), a wider cell (where the site was the same) by 0.006 eV (0.5%), and more held layers by 0.04 eV (3.5%), where the percentages are of those energies' mean size. The film is taken to be this form of the crystal, though it may grow in another, or be amorphous.", "method": "Plane-wave PAW DFT in our DFT code. rev-vdW-DF2 made the structures and vibrations, from starts that learned potentials proposed, and r²SCAN+rVV10, optB88-vdW and RPBE are single points on those structures. optB88-vdW is close kin to rev-vdW-DF2, so their agreement shows little. RPBE has no dispersion, so it binds large fragments too weakly, to the slab and to each other. A star marks what is adsorbed. Energies are electronic, with no zero-point energy unless they say so. PET-MAD ran with D3 dispersion. The slab is Ti24Si48, with its lowest 30 atoms held, in a cell of 1.36 nm² by 25 Å, with a dipole correction. Its k-mesh is 2×2 shifted for structures and 3×3 for energies, which are extrapolated from a Gaussian smearing of 0.2 eV. Each energy had a search for lower electronic states. rev-vdW-DF2's also tested for a magnet, and the other methods have spin only where it found one. In a bond or a structure the slab's atoms are marked (s) and the layer's (l), and z is from the slab's highest atom under the layer alone. Atoms count as bonded within 1.22 times the sum of their covalent radii plus 0.1 Å, and hollows of different stacking aren't told apart. Wavenumbers are with the slab held still, so by the reduced mass the stretch of a bond to one of its atoms is too low, by up to about half where that atom is much the lighter. The layer is held still too, so the stretch of a heavy atom's bond to one of its light atoms can be several times too low. The layer serves as the surface. Its atoms stay near their places in the lowest arrangement found in which all touch the slab, and none of the slab's moves by over about 1.8 Å. Each energy is taken against that layer alone. Whatever the equation names is added to the whole layer. Whether such a layer would form, or last at a process's temperature, isn't tested here. Each reactant and product is at its lowest found, in a cell of its own with the whole layer.", "the_layer_alone_in_rev-vdW-DF2": {"copies_by_their_bonds": {"Si to 1 Si": 9, "Si to 2 Si and 1 Ti": 6, "Si to 4 Si and 2 Ti": 3, "Si to 3 Si and 2 Ti": 2, "Si to 2 Si": 1, "Si to 2 Si and 2 Ti": 1, "Si to 3 Si and 1 Ti": 1, "Si to 1 Si and 1 Ti": 1}, "contacts_of_bonding_length_between_copies": {"Si–Si": 41}, "it_rebuilds_the_face": "It moves atoms of the slab by up to about 1.1 Å."}, "search": "The learned potential PET-MAD began 18 scans and 40 guesses with the bonds half made, and refined the lowest. Another search began from a low pose of SiBr2* that DFT had relaxed, and DFT also tried pulling that apart. DFT tried only the lowest few paths, and a lower one may exist. Moves between sites are taken to be faster than the step.", "known_errors": ["Against 15 barriers of small molecules on Ru, Rh, Ir and NiAl, derived from measurements (three are those of functionals that match molecular beams, one of them RPBE), the mean absolute error was 0.41 eV (46% of the mean size) in rev-vdW-DF2, 0.50 (55%) in r²SCAN+rVV10, 0.35 (39%) in optB88-vdW and 0.16 (18%) in RPBE. On average rev-vdW-DF2 put the 7 from the gas 0.56 eV (77%) too low, the 5 splittings on the surface 0.29 eV (31%) too low and the 3 recombinations 0.28 eV (22%) too high. In rev-vdW-DF2, 29 differences between them of over 0.2 eV (0.87 on average) were 58% off, and 86% had the right sign. So rev-vdW-DF2 missed our pass mark (0.2 eV and 25%, with differences under 50% off and 85% right in sign). RPBE met it. Trends between faces are barely tested. No measured case had a halogen, a precursor or a large ligand, or was on Mo or a silicide.", "That check is of clean faces. Among spectators only two values were checked, water's binding among O on Ru and CO's barrier to burning among O on Rh (with 0.44 of a layer, against the measured 0.5), and the mean absolute error was 0.18 eV (20% of the mean size) in rev-vdW-DF2, 0.33 (37%) in r²SCAN+rVV10, 0.18 (21%) in optB88-vdW and 0.27 (30%) in RPBE. These are too few for a pass.", "A lower arrangement may exist. A fragment that is no step's reactant has seldom had such a start.", "Of 161 random states and tops on covered faces, a search twice as long from another seed found one lower by over 0.1 eV for 29 (18%), by 1.12 eV at most, and only a higher one for 25. It found one for 1 of the 2 that had none.", "In 14 random cases with no spin in the narrower cells, VASP's r²SCAN+rVV10 gave the saddles' heights over their two ends within 0.008 eV of this program's on average (1.0% of their mean size), and 0.04 eV at worst."], "outcome": "The top is a saddle that was converged on DFT's forces, with a negative curvature along its mode. DFT relaxations from its two sides gave the structures before and after it. Those could stop at 0.05 eV/Å, so either may be a shelf and no true minimum.", "top_above_the_reactants_eV": {"covered": {"rev-vdW-DF2": 0.52, "r²SCAN+rVV10": 0.44, "optB88-vdW": 0.69, "RPBE": 0.5, "range": "0.25 eV, 47% of their mean size (0.25 eV without RPBE)"}}, "top_above_the_free_molecule_eV": {"covered": {"rev-vdW-DF2": -2.45, "r²SCAN+rVV10": -2.73, "optB88-vdW": -2.48, "RPBE": -1.76, "range": "0.97 eV, 41% of their mean size (0.28 eV without RPBE)", "signs": "agree"}, "clean": {"rev-vdW-DF2": -1.54, "r²SCAN+rVV10": -1.74, "optB88-vdW": -1.49, "RPBE": -0.84}}, "top_above_the_products_eV": {"covered": {"rev-vdW-DF2": 0.92, "r²SCAN+rVV10": 0.79, "optB88-vdW": 1.19, "RPBE": 0.66, "range": "0.53 eV, 60% of their mean size (0.40 eV without RPBE)"}, "clean": {"rev-vdW-DF2": 0.51, "r²SCAN+rVV10": 0.5, "optB88-vdW": 0.41, "RPBE": 0.35}}, "reaction_energy_eV": {"covered": {"r²SCAN+rVV10": -0.34, "optB88-vdW": -0.5, "RPBE": -0.16, "signs": "agree"}}, "rise_of_the_top_from_the_clean_face_eV": {"rev-vdW-DF2": -0.91, "r²SCAN+rVV10": -0.99, "optB88-vdW": -0.99, "RPBE": -0.92, "range": "0.08 eV, 8% of their mean size (0.08 eV without RPBE)", "signs": "agree"}, "rates": {"about": "By transition-state theory, at kT/h over the highest in free energy of the top and the two sides, with no tunnelling, diffusion or count of equivalent paths. Where two fragments meet, a constant is per site, and is to be multiplied by both coverages. The adsorbate's atoms vibrate harmonically on a rigid slab, with imaginary modes and those under 50 cm⁻¹ raised to that, which understates the entropy of what is loosely bound. They leave out the layer's own vibrations and the entropy of its arrangements.", "°C": [200, 300, 400], "forward": {"rev-vdW-DF2_zero_point_change_to_the_top_eV": -0.02, "rev-vdW-DF2_prefactor_over_the_top_at_300_°C_per_s": "3.9e+12", "log10_rate_constant_per_s": {"rev-vdW-DF2": [7.3, 8.2, 8.9], "r²SCAN+rVV10": [8.1, 8.9, 9.4], "optB88-vdW": [5.5, 6.7, 7.6], "RPBE": [7.4, 8.3, 9.0], "range": [2.6, 2.2, 1.8], "range_without_RPBE": [2.6, 2.2, 1.8]}}, "backward": {"rev-vdW-DF2_zero_point_change_to_the_top_eV": -0.02, "rev-vdW-DF2_prefactor_over_the_top_at_300_°C_per_s": "4.3e+12", "log10_rate_constant_per_s": {"rev-vdW-DF2": [3.0, 4.7, 5.9], "r²SCAN+rVV10": [4.4, 5.9, 6.9], "optB88-vdW": [0.1, 2.3, 3.9], "RPBE": [5.7, 7.0, 7.8], "range": [5.6, 4.7, 3.9], "range_without_RPBE": [4.3, 3.6, 3.0]}}, "from_the_gas": {"about": "Of an ideal gas that is trapped at every collision, and then either leaves or takes this step, on 15 sites a nm².", "collisions_per_site_and_s_at_10_Pa": [5900.0, 5400.0, 4900.0], "log10_chance_per_collision": {"rev-vdW-DF2": [0.0, 0.0, 0.0], "r²SCAN+rVV10": [0.0, 0.0, 0.0], "optB88-vdW": [0.0, 0.0, 0.0], "RPBE": [0.0, 0.0, 0.0], "range": [0.0, 0.0, 0.0], "range_without_RPBE": [0.0, 0.0, 0.0]}}}, "in_rev-vdW-DF2": {"apart": {"SiBr2*": "Si to 2 Si", "Br*": "Br to 1 Si", "SiBr*": "Si to 3 Si"}, "along_the_path": {"before": {"eV_against_the_top_on_the_structures_mesh": -0.15, "parting_Si2–Br3_Å": 2.3, "bonded": "Si to 2 Si"}, "top": {"eV_against_the_top_on_the_structures_mesh": 0.0, "parting_Si2–Br3_Å": 2.65, "bonded": "Si to 3 Si; Br to 1 Si"}, "after": {"eV_against_the_top_on_the_structures_mesh": -0.12, "parting_Si2–Br3_Å": 3.59, "bonded": "Si to 3 Si; Br to 1 Si"}}, "at_the_top": {"bonds_to_the_slab_Å": {"Si2–Si(l)": [2.4, 2.41, 2.73], "Br3–Si(l)": [2.59]}, "own_bonds_Å": {"Br1–Si2": 2.26, "Si2–Br3": 2.65}, "bader_charge_e": -0.43, "bader_charges_e": {"Br1": -0.64, "Si2": 0.72, "Br3": -0.51}, "work_function_eV": {"the_layer_alone": 4.58, "with_it": 4.71}, "wavenumbers_cm-1": "38i 39 42 54 87 108 166 324 407", "structure_Å": "Br1 0.00 0.00 5.15; Si2 1.06 0.93 3.38; Br3 2.87 2.40 4.63; Si(l) 0.05 2.87 2.38; Si(l) 2.63 -0.45 2.19; Si(l) 0.06 -0.18 1.10; Si(l) 4.08 3.22 2.49"}}, "doubts": ["Some of these results are doubtful; see the notes after them."], "notes_on_the_results": {"doubts": ["SiBr2* moves distant atoms of the slab or the layer by up to 1.53 Å, so its energy may include a change of the face itself.", "Br* moves an atom of the slab or the layer by 1.14 Å, so it doesn't simply lie on the face as that was cut.", "SiBr* moves distant atoms of the slab or the layer by up to 1.55 Å, so its energy may include a change of the face itself.", "The top moves distant atoms of the slab or the layer by up to 0.41 Å, so its energy may include a change of the face itself."]}, "run_times": ["a search for a fragment's layers with the learned potential PET-MAD (102 atoms): 2,171 s on 16 vCPUs (AMD EPYC).", "anneals by molecular dynamics, and relaxations with a learned potential, and not DFT (96 atoms): 147 s on one shared H100.", "relaxations with a learned potential, and not DFT (96 atoms): 1 s on one shared H100.", "rev-vdW-DF2 relaxation of a slab in our DFT code, 5 runs (96 atoms): 87 to 172 s each on 16 vCPUs (AMD EPYC).", "rev-vdW-DF2 single point on a slab in our DFT code, with a search for lower electronic states, 6 runs (96 to 99 atoms): 23 to 548 s each on 16 vCPUs (AMD EPYC, Intel Xeon).", "a search for a fragment's poses with the learned potential PET-MAD (99 atoms): 711 s on 16 vCPUs (AMD EPYC).", "a search for a step's saddles with the learned potential PET-MAD, 2 runs (99 atoms): 684 to 1,543 s each on 16 vCPUs (AMD EPYC, Intel Xeon).", "rev-vdW-DF2 search for a saddle and its ends in our DFT code, with the learned potential PET-MAD choosing the steps, 3 runs (99 atoms): 749 to 2,295 s each on 16 vCPUs (AMD EPYC, Intel Xeon).", "r²SCAN+rVV10 single point on a slab in our DFT code, with a search for lower electronic states, 3 runs (96 to 99 atoms): 120 to 192 s each on 16 vCPUs (AMD EPYC, Intel Xeon).", "optB88-vdW single point on a slab in our DFT code, with a search for lower electronic states, 3 runs (96 to 99 atoms): 42 to 119 s each on 16 vCPUs (AMD EPYC, Intel Xeon).", "RPBE single point on a slab in our DFT code, with a search for lower electronic states, 3 runs (96 to 99 atoms): 29 to 46 s each on 16 vCPUs (AMD EPYC, Intel Xeon).", "rev-vdW-DF2 force constants of an adsorbate by finite differences in our DFT code (99 atoms): 425 s on 16 vCPUs (Intel Xeon)."]}